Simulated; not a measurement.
{"formula": "ZrC", "space_group": "Fm-3m", "property": "relaxed structure and ground state", "method": {"name": "r²SCAN+rVV10", "program": "dft", "in_general": "The crystal is relaxed with density functional theory in a plane-wave PAW code, using r²SCAN+rVV10, with spin. That is r²SCAN, a meta-GGA functional, with the nonlocal rVV10 term for dispersion forces. DFT starts from a learned potential's guess (PET-MAD or PET-OMat) where that lies near the starting structure, and from the starting structure too where the guess goes far. A few collinear magnetic orders are tried wherever a moment survives, and the relaxation keeps the starting symmetry unless such an order lowers it. All this is at 0 K, for perfectly ordered crystals, without zero-point energy, spin–orbit coupling or a Hubbard U."}, "values": {"volume_Å3_per_atom": 13.0, "density_g_per_cm3": 6.59, "formation_energy_eV_per_atom": -1.034, "cohesive_energy_eV_per_atom": 7.88, "band_gap_eV": 0.0, "magnetic_order": "none"}, "structure": {"cell": {"a": 4.703}, "sites": [["Zr", "4a", 0, 0, 0], ["C", "4b", 0.5, 0.5, 0.5]], "relaxed_in": "r²SCAN+rVV10", "starting_structure": "a measured one from the Crystallography Open Database", "before_relaxation": {"space_group": "Fm-3m", "cell": {"a": 4.7}, "sites": [["Zr", "4a", 0, 0, 0], ["C", "4b", 0.5, 0.5, 0.5]]}}, "measured": ["Measured at 298 K: a = 4.700 Å (Journal of Solid State Chemistry, 2012; COD 1562921). The relaxed volume is 0.2% larger."], "notes_on_the_results": {"notes": ["Relaxed ZrC: space group Fm-3m, 2 atoms in the primitive cell, 13.00 Å³ per atom, 6.59 g/cm³", "Neighbours: Zr has 6 C at 2.35 Å and 12 Zr at 3.33 Å [ZrC₆ octahedron]. C has 6 Zr at 2.35 Å.", "Formation energy: −1.034 eV per atom, from ω-Zr (space group P6/mmm, lower in r²SCAN+rVV10 than its usual form) and graphite (space group P6_3/mmc).", "Cohesive energy: 7.88 eV per atom, from free atoms. The elements' own are Zr 5.98, C 7.71. The calculated values leave out spin–orbit coupling.", "Magnetism: no moments. No lower state came from starting with parallel spins.", "Band gap (r²SCAN+rVV10): none, so it is a metal. Its electrons could fill whole bands, but these overlap the next by at least 1.32 eV. The density of states at the Fermi level, averaged over about 0.1 eV, is 0.13 per eV per atom."]}, "run_times": {"this_calculation": ["r²SCAN+rVV10 single point, 4 runs (2 atoms): from 2 s (7×7×7 k-mesh, spin-polarised) to 6 s (13×13×13 k-mesh, spin-polarised, light settings) on 4 vCPUs (Intel Xeon), summing to 12 s.", "r²SCAN+rVV10 relaxation, 2 runs (2 atoms): 7 s (20×20×20 k-mesh, 4 steps) and 11 s (15×15×15 k-mesh, 5 steps) on 4 vCPUs (Intel Xeon).", "r²SCAN+rVV10 single point with band energies (2 atoms, 12×12×12 k-mesh, bands at 256 k-points): 3 s on 4 vCPUs (Intel Xeon).", "Together these used 2.2 vCPU-minutes."]}}